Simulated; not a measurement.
{"formula": "Ba2Pd4SnAs3", "space_group": "P-4m2", "property": "Mössbauer parameters", "of": {"nucleus": "119Sn"}, "method": {"name": "r²SCAN", "program": "dft", "known_error": "In our tests its isomer shifts missed 27 measured ones by 0.12 mm/s on average, and its splittings were typically a quarter off, and too large for tin(II)."}, "notes": ["The parameters are for atoms at rest. Velocities are for the γ ray of 23.87 keV. The splitting has the sign of eQVzz, for the excited level's tabulated quadrupole moment Q of −132 mb (Stone, IAEA, INDC(NDS)-0833, 2021).", "The isomer shift is against CaSnO₃ or SnO₂, from the density at the nucleus by a straight line that is fitted to the measured shifts of 27 sites. How well it ranks similar crystals hasn't been tested.", "Spin–orbit coupling is left out, which can move the gradients at and beside Sn. In our tests it moved some heavy elements' by next to nothing, and Bi's in Bi₂Se₃ by over half."], "structure": {"cell": {"a": 4.55, "c": 10.559}, "sites": [["Ba", "2g", 0, 0.5, 0.2404], ["Pd", "1a", 0, 0, 0], ["Pd", "1b", 0.5, 0.5, 0], ["Pd", "2g", 0, 0.5, 0.6331], ["Sn", "1c", 0.5, 0.5, 0.5], ["As", "1d", 0, 0, 0.5], ["As", "2g", 0, 0.5, 0.8791]], "relaxed_in": "r²SCAN", "starting_structure": "a calculated one from the Alexandria database"}, "values": {"sites": {"Sn": {"isomer_shift_mm_per_s": 2.2, "quadrupole_splitting_mm_per_s": 1.71, "Vzz_1e21_V_per_m2": -20.6, "asymmetry": 0, "Vzz_axis": "along c"}}}, "ground_state": {"method": "r²SCAN", "program": "dft", "energy_above_hull_meV_per_atom": 56, "magnetic_order": "none"}, "notes_on_the_results": {"notes": ["By Löwdin's projections, Sn's valence shell holds 1.44 s and 2.52 p electrons, of which the p orbital along the axis of Vzz holds 1.01 electrons, and the two across it 0.75 each on average. These counts move charge from anions to cations, so they compare only between sites with like neighbours, and to about 0.03 electron. In our tests such counts followed large changes of a gradient, but not always those of about 10%. In a few test crystals an s electron was worth about +3.6 mm/s of shift, and a p electron −0.4."]}, "run_times": {"this_property": ["r²SCAN single point with electric field gradients (10 atoms, 1,800 k-points): 41 s on 16 vCPUs (AMD EPYC).", "r²SCAN single point with electric field gradients (10 atoms, 800 k-points): 50 s on 4 vCPUs (AMD EPYC).", "r²SCAN single point (10 atoms, 384 k-points): 42 s on 4 vCPUs (AMD EPYC).", "Together these used 17 vCPU-minutes."]}}